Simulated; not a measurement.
{"formula": "Cs4PaU3O12", "space_group": "Im-3m", "property": "orbital make-up of the electronic states", "method": {"name": "r²SCAN+U (U = 1 eV on uranium), with Löwdin's projections of the states", "program": "dft", "known_error": "We haven't tested it with a U on an f shell, and without a U another choice of orbitals often changes a share by 10 to 60% of itself, and typically moves a centre by 0.1 eV, or by 0.3 for an early metal's d and 0.7 for a metal's p."}, "notes": ["The DFT code projects the states on free atoms' orbitals, made orthogonal by Löwdin's method, and our own script averages over energy, so counts and shares are approximate.", "A shell's centre is the mean energy of the middle 80% of its filled states, over all its element's atoms, and its marks are the means around their 10% and 90% points. Its count includes its share of the bonds, so a formally empty shell has one too.", "What a shell has below the lowest energy that is counted, as in the 2s bands of N, O and F, is left out, so its count can be short.", "Energies are from the valence-band top, and states are counted down to −12 eV, or −17 for Cs 5p. A shell may have gaps between its marks, so its centre is a mean and needn't be a level. Weight in a distant band can pull a mark far out, and the centre too.", "The U lowers the filled states of the shell that it acts on and raises the empty ones, so these figures depend on its size.", "In reality the 5f states of Pa and U are much changed by spin–orbit coupling and by correlation, which are left out, so their figures are only a rough guide.", "The shares of the highest filled and the lowest empty state are means over any states that are degenerate with them. Those within 0.3 eV can differ, since a flatter band nearby can outweigh that state.", "The rest of the states lies in shells that aren't named, such as most elements' outer s, or in no orbital, as between the atoms. Most metals' empty p shells aren't projected on, so their neighbours' counts and shares take in part of that weight.", "The empty d shell of Cs isn't projected on, so the other atoms' shares take in part of that weight.", "The d shells of Pa and U are wide enough to take in part of the neighbours' states, so their weight in the filled states can be too high.", "These states are calculated without spin–orbit coupling, which would split Cs 5p.", "The remaining notes are on the crystal's structure and ground state.", "Few compounds of Pa have been made, so a missing competing phase is likelier than usual.", "The ground state's moments on uranium are the spins alone, without the orbital moments that spin–orbit coupling brings. The real moments on uranium, and their order, may be quite different, or they may vanish.", "In our tests on UO₂, CeO₂ and CeF₃, the gap in r²SCAN+U was about 1 to 3 eV too narrow (against the measured gaps in Chen and Kaltsoyannis, J. Phys. Chem. C 126, 11426, 2022; Lukens et al., Chemical Science, 2023; and Itoh et al., Journal of Luminescence, 2009).", "With spin–orbit coupling a gap in r²SCAN+U is usually too narrow, so it needn't be nearer the real one than the gap without.", "r²SCAN+U can choose the wrong magnetic order, or give one to a crystal that really has none."], "caution": "The crystal's structure or ground state is in some doubt; see the notes after the results.", "values": {"filled_shells": {"Cs 5p": {"electrons_per_atom": 5.9, "centre_eV": -6.69, "lower_mark_eV": -7.1, "upper_mark_eV": -4.2}, "Pa 6d": {"electrons_per_atom": 1.6, "centre_eV": -3.5, "lower_mark_eV": -6.7, "upper_mark_eV": -2.2}, "Pa 5f": {"electrons_per_atom": 1.5, "centre_eV": -2.21, "lower_mark_eV": -3.5, "upper_mark_eV": -1.3}, "U 6d": {"electrons_per_atom": 1.6, "centre_eV": -3.42, "lower_mark_eV": -6.6, "upper_mark_eV": -2.2}, "U 5f": {"electrons_per_atom": 2.5, "centre_eV": -1.27, "lower_mark_eV": -2.8, "upper_mark_eV": 0.0}, "O 2p": {"electrons_per_atom": 4.7, "centre_eV": -2.24, "lower_mark_eV": -3.9, "upper_mark_eV": -1.1}}, "shares_within_0.3_eV_of_the_valence_band_top_percent": {"U 5f": 99, "the rest": 1}, "shares_within_0.3_eV_of_the_conduction_band_bottom_percent": {"U 5f": 66, "Pa 5f": 27, "O 2p": 3, "the rest": 3}, "shares_of_the_highest_filled_state_percent": {"U 5f": 99, "the rest": 1}, "shares_of_the_lowest_empty_state_percent": {"U 5f": 76, "Pa 5f": 14, "O 2p": 2, "the rest": 7}}, "structure": {"cell": {"a": 8.8}, "sites": [["Cs", "8c", 0.25, 0.25, 0.25], ["Pa", "2a", 0, 0, 0], ["U", "6b", 0, 0.5, 0.5], ["O", "12d", 0.25, 0, 0.5], ["O", "12e", 0.2513, 0, 0]], "relaxed_in": "r²SCAN+U (U = 1 eV on uranium)", "starting_structure": "a calculated one from the Alexandria database"}, "ground_state": {"method": "r²SCAN+U", "program": "dft", "energy_above_hull_meV_per_atom": 1, "magnetic_order": "antiferromagnetic"}, "notes_on_the_results": {"notes": ["The highest energy at which Cs 5p holds most of the states is −6.30 eV, and the next band begins 1.60 eV above that.", "The remaining notes are on the crystal's structure and ground state.", "The electrons with a U may settle in several states, and this is the lowest that a search found in this cell.", "The ground state's band edges weren't searched for again with spin–orbit coupling, so its gap with that may be too wide."]}, "run_times": {"this_property": ["r²SCAN+U single point with density of states (40 atoms, 3×3×3 k-mesh, 7×7×7 k-mesh for the density of states, spin-polarised): 2.0 min on 16 vCPUs (Intel Xeon)."]}}